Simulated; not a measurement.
{"fragment": "TaI2", "formula": "TaI2", "face": "Al₃Ta(110)", "about": "Part of a network of reactions for the thermal atomic layer deposition of Al3Ta on itself. The slab was cut from the crystal at rev-vdW-DF2's lattice (a = 3.846, c = 8.550 Å), and is 8.1 Å thick, with its lowest 57% of atoms held and Al outermost. In rev-vdW-DF2 it had the lowest surface energy of 23 endings of 9 low-index faces that aren't polar, each in its smallest cell, at chemical potentials midway between those of the film's equilibria with its two neighbouring solids. In rev-vdW-DF2's tests of this slab with Cl, CO and an adatom, a finer k-mesh than the energies' moved an energy of adsorption by up to 0.01 eV (0.7%), a wider cell (where the site was the same) by 0.01 eV (0.6%), and more held layers by 0.04 eV (2.3%), where the percentages are of those energies' mean size.", "method": "Plane-wave PAW DFT. rev-vdW-DF2 made the structures and vibrations, from starts that learned potentials proposed, and r²SCAN+rVV10, optB88-vdW and RPBE are single points on those structures. optB88-vdW is close kin to rev-vdW-DF2, so their agreement shows little, and RPBE has no dispersion, so it binds large fragments too weakly. A star marks what is adsorbed. Each fragment is alone in its cell on a clean face, where a film that grows is crowded and rough. Energies are electronic, with no zero-point energy unless they say so. The slab is Al66Ta18, with its lowest 48 atoms held, in a cell of 1.40 nm² by 25 Å, with a dipole correction. Its k-mesh is 2×2 shifted for structures and 3×3 for energies, which are extrapolated from a Gaussian smearing of 0.2 eV. Each energy had a search for lower electronic states. rev-vdW-DF2's also tested for a magnet, and the other methods have spin only where it found one. Free molecules and solids were relaxed in rev-vdW-DF2 too, in cells and meshes of their own, and each method has one cutoff for them and the slab. Atoms count as bonded within 1.22 times the sum of their covalent radii plus 0.1 Å, and hollows of different stacking aren't told apart. Wavenumbers are with the slab held still, so by the reduced mass the stretch of a bond to one of its atoms is too low, by up to about half where that atom is much the lighter.", "search": "The learned potential PET-MAD relaxed 112 starts, which were made by docking it at random sites. It then tried 64 changes to the lowest. Another learned potential relaxed 144 more starts. DFT relaxed 5 of the proposed structures.", "known_errors": ["Against 9 binding energies of H, O and small molecules on Ru, Rh and Ir, derived from measurements, the mean absolute error was 0.33 eV (29% of the mean size) in rev-vdW-DF2, 0.49 (43%) in r²SCAN+rVV10, 0.33 (29%) in optB88-vdW and 0.29 (25%) in RPBE. In rev-vdW-DF2, all of them were too strong. RPBE's error is mostly that of NH₃ and two alkanes, which it binds too weakly or not at all. In rev-vdW-DF2, 7 differences between them of over 0.2 eV (0.61 on average) were 25% off, and 100% had the right sign. So rev-vdW-DF2 missed our pass mark (0.2 eV and 25%, with differences under 50% off and 85% right in sign). Trends between faces are barely tested. No measured case had a halogen, a precursor or a large ligand, or was on Mo or a compound.", "In all 26 whole reactions that were checked against tabulated enthalpies (of metal halides, carbonyls and RuO₄), all four methods put the way from the gaseous precursor to the film too far uphill, by a mean 1.6 to 1.9 eV a molecule (47% to 57% of the mean size). Their spread doesn't show this error, and how it's shared among the steps is unknown.", "A random 75 early fragments were searched again, about three times as hard and from another seed. In rev-vdW-DF2 that found a state over 0.1 eV lower (3% of a mean formation energy) in 6 of them, by at most 0.8 eV. The larger ones among them had had about 50 to 65 starts on PET-MAD, where later ones have 112."], "formation_energy_eV": {"reaction": "Ta(solid) + 2 HI(g) → TaI2* + H2(g)", "rev-vdW-DF2": -2.52, "r²SCAN+rVV10": -2.59, "optB88-vdW": -2.68, "RPBE": -1.95, "range": "0.73 eV, 30% of their mean size (0.16 eV without RPBE)", "signs": "agree"}, "in_rev-vdW-DF2": {"bonded": "Ta to 4 Al and 1 Ta", "bonds_to_the_slab_Å": {"Ta1–Ta(s)": [2.67], "Ta1–Al(s)": [2.81, 2.81, 2.82, 2.82]}, "own_bonds_Å": {"Ta1–I2": 2.74, "Ta1–I3": 2.74}, "bader_charge_e": -0.61, "bader_charges_e": {"Ta1": 0.37, "I2": -0.49, "I3": -0.49}, "work_function_eV": {"clean": 4.01, "with_it": 4.6}, "d_band_centre_of_the_bonded_atoms_when_clean_eV": 0.47, "largest_move_of_a_slab_atom_Å": 0.12, "wavenumbers_cm-1": "12 12 27 41 49 97 105 171 174", "structure_Å": "Ta1 0.00 0.00 1.31; I2 2.21 -0.05 2.94; I3 -2.21 0.05 2.93; Ta(s) 0.00 0.00 -1.35; Al(s) 1.36 -2.16 0.11; Al(s) -1.36 2.16 0.11; Al(s) -1.36 -2.15 0.12; Al(s) 1.36 2.15 0.12"}, "run_times": ["a search for a fragment's poses with the learned potential PET-MAD (87 atoms): 334 s on 16 vCPUs (AMD EPYC).", "relaxations with a learned potential, and not DFT (87 atoms): 14 s on one shared H100.", "rev-vdW-DF2 relaxation of a slab, 6 runs (84 to 87 atoms): 35 to 421 s each on 16 vCPUs (AMD EPYC, Intel Xeon).", "rev-vdW-DF2 single point on a slab, with a search for lower electronic states, 3 runs (84 to 87 atoms): 18 to 240 s each on 16 vCPUs (AMD EPYC).", "r²SCAN+rVV10 single point on a slab, with a search for lower electronic states, 2 runs (84 to 87 atoms): 126 to 133 s each on 16 vCPUs (AMD EPYC).", "optB88-vdW single point on a slab, with a search for lower electronic states, 2 runs (84 to 87 atoms): 29 to 52 s each on 16 vCPUs (AMD EPYC).", "RPBE single point on a slab, with a search for lower electronic states, 2 runs (84 to 87 atoms): 28 to 54 s each on 16 vCPUs (AMD EPYC).", "rev-vdW-DF2 force constants of an adsorbate by finite differences in the DFT code (87 atoms): 304 s on 16 vCPUs (AMD EPYC)."]}